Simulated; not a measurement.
{"formula": "HfMoAs", "space_group": "P-62m", "property": "relaxed structure and formation energy", "method": {"name": "r²SCAN", "program": "dft", "known_error": "On compounds other than oxides and halides in our tests, it missed measured formation enthalpies by 0.06 eV per atom and volumes by 1.6% on average. Its competing phases and elements may have used any of our builds. Put on one zero, their energies agreed within 0.13 meV per atom in nine of ten, but about one magnetic run in fifty ended in another state."}, "notes": ["A learned potential took the relaxation's first steps, and DFT finished it. No distortion of lower symmetry was looked for, except any that an order of spins or orbitals brings, so the crystal may be unstable against one.", "The values with spin–orbit coupling rest on a further run, with no atom moved. All the others leave it out.", "The hull is built from a list of measured and predicted phases of these elements, in the same method. Most of those were relaxed by a learned potential and then loosely by DFT, which in a few left the potential's cell as it was.", "In our tests the cohesive energies of 22 transition metals missed by 0.4 eV per atom on average, and a compound carries its elements' errors in proportion.", "The states at the Fermi level are averaged over about 0.1 eV.", "A label such as As1 counts that element's sites, in the structure's order.", "Our list of phases has no other structure of this formula, so none was compared."], "structure": {"cell": {"a": 7.087, "c": 3.476}, "sites": [["Hf", "3f", 0.4, 0, 0], ["Mo", "3g", 0.7439, 0, 0.5], ["As", "1a", 0, 0, 0], ["As", "2d", "1/3", "2/3", 0.5]], "relaxed_in": "r²SCAN", "before_relaxation": {"source": "a calculated one from the Alexandria database", "space_group": "P-62m", "cell": {"a": 7.12, "c": 3.484}, "sites": [["Hf", "3f", 0.4008, 0, 0], ["Mo", "3g", 0.7437, 0, 0.5], ["As", "1a", 0, 0, 0], ["As", "2d", "1/3", "2/3", 0.5]]}}, "values": {"formation_energy_eV_per_atom": -0.74, "energy_above_hull_meV_per_atom": 27, "cohesive_energy_eV_per_atom": 5.69, "band_gap_eV": 0.0, "states_at_fermi_level_per_eV_per_atom": 0.34, "unenhanced_sommerfeld_coefficient_mJ_per_K2_per_mol_of_atoms": 0.8, "density_g_per_cm3": 11.51, "volume_Å3_per_atom": 16.8, "magnetic_order": "none", "formation_energy_with_spin_orbit_eV_per_atom": -0.741, "band_gap_with_spin_orbit_eV": 0.0, "states_at_fermi_level_with_spin_orbit_per_eV_per_atom": 0.34, "dimensions_of_bonding": 3, "is_polar": false, "nearest_neighbours_Å": {"Mo–As": 2.51, "Hf–As": 2.78}, "neighbours": {"Hf": "5 As (4 at 2.78 and 1 at 2.83 Å), 6 Mo (2 at 2.99 and 4 at 3.03 Å) and 6 Hf (2 at 3.48 and 4 at 3.75 Å)", "Mo": "4 As (2 at 2.51 and 2 at 2.68 Å), 6 Hf (2 at 2.99 and 4 at 3.03 Å) and 2 Mo at 3.14 Å", "As1": "6 Mo at 2.51 Å and 3 Hf at 2.83 Å [AsMo₆Hf₃ tricapped trigonal prism]", "As2": "3 Mo at 2.68 Å and 6 Hf at 2.78 Å"}, "lowest_mixture_of_other_formulas": [{"formula": "HfAs", "space_group": "P6_3/mmc", "share_of_atoms": 0.667, "formation_energy_eV_per_atom": -1.151, "structure_is_from": "the Materials Project"}, {"formula": "Mo", "share_of_atoms": 0.333}], "energy_above_that_mixture_meV_per_atom": 27}, "notes_on_the_results": {"notes": ["Through its 5 As, Hf shares edges with 6 Hf and 6 Mo, and corners with 10 Hf (Hf–As–Hf 120 to 134°) and 6 Mo. Through its 4 As, Mo shares edges with 6 Hf and 2 Mo, and corners with 6 Hf and 10 Mo (Mo–As–Mo 88 to 138°).", "The formation energy is relative to hcp Hf, bcc Mo and black As (not its usual form).", "The relaxed crystal is itself among the listed phases, one built by analogy with a form of HfMoP.", "No lower state came from starting with parallel spins."]}, "run_times": {"relaxation_and_ground_state": ["The learned potential PET-MAD, first guess at the structure, which DFT may not use (9 atoms): 10 s on 4 vCPUs (AMD EPYC).", "r²SCAN single point, 5 runs (9 atoms): from 11 s (250 k-points, light settings) to 25 s (686 k-points) on 4 vCPUs, summing to 82 s.", "r²SCAN relaxation (9 atoms, 297 k-points, 6 steps): 31 s on 4 vCPUs (AMD EPYC).", "r²SCAN single point with band energies (9 atoms, 396 k-points, bands at 158 k-points): 14 s on 16 vCPUs (AMD EPYC).", "r²SCAN single point with density of states (9 atoms, 144 k-points, 1,152-point k-mesh for the density of states): 17 s on 4 vCPUs (AMD EPYC).", "r²SCAN+SOC single point with density of states (9 atoms, 144 k-points, 1,152-point k-mesh for the density of states): 27 s on 16 vCPUs (AMD EPYC).", "Together these used 20 vCPU-minutes."]}}